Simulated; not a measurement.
{"formula": "Ti3B2", "space_group": "P4/mbm", "property": "relaxed structure and formation energy", "method": {"name": "r²SCAN", "program": "our DFT code", "known_error": "On alloys and other crystals with few anions or none in our tests, it missed measured formation enthalpies by 0.05 eV per atom and volumes by 1.5% on average. Its competing phases and elements may have used one too. Put on one zero, their energies agreed within 0.13 meV per atom in nine of ten, but about one magnetic run in fifty ended in another state."}, "notes": ["A learned potential took the relaxation's first steps, and DFT finished it. No distortion of lower symmetry was looked for, except any that an order of spins or orbitals brings, so the crystal may be unstable against one.", "The hull is built from a list of measured and predicted phases of these elements, in the same method. Most of those were relaxed by a learned potential and then loosely by DFT, which in a few left the potential's cell as it was.", "In our tests the cohesive energies of 22 transition metals missed by 0.4 eV per atom on average, and a compound carries its elements' errors in proportion.", "The states at the Fermi level are averaged over about 0.1 eV.", "A label such as Ti1 counts that element's sites, in the structure's order.", "Our list of phases has no other structure of this formula, so none was compared.", "r²SCAN can give a metal moments that are too large, or that the real one lacks, and can choose the wrong order."], "values": {"formation_energy_eV_per_atom": -0.637, "energy_above_hull_meV_per_atom": 77, "cohesive_energy_eV_per_atom": 5.92, "band_gap_eV": 0.0, "states_at_fermi_level_per_eV_per_atom": 0.52, "unenhanced_sommerfeld_coefficient_mJ_per_K2_per_mol_of_atoms": 1.23, "density_g_per_cm3": 4.64, "volume_Å3_per_atom": 11.83, "magnetic_order": "antiferromagnetic", "kind_of_order_is_decided_in_this_method": true, "net_moment_μB_per_formula_unit": 0.0, "dimensions_of_bonding": 3, "is_polar": false, "nearest_neighbours_Å": {"B–B": 1.76, "Ti–B": 2.4}, "neighbours": {"Ti1": "4 B at 2.48 Å and 10 Ti (8 at 2.75 and 2 at 3.23 Å)", "Ti2": "6 B (4 at 2.40 and 2 at 2.47 Å) and 11 Ti at 2.75 to 3.23 Å", "B": "1 B at 1.76 Å and 8 Ti (4 at 2.40, 2 at 2.47 and 2 at 2.48 Å)"}, "lowest_mixture_of_other_formulas": [{"formula": "TiB", "space_group": "Pnma", "share_of_atoms": 0.8, "formation_energy_eV_per_atom": -0.893, "structure_is_from": "the Materials Project"}, {"formula": "Ti", "share_of_atoms": 0.2}], "energy_above_that_mixture_meV_per_atom": 77}, "structure": {"cell": {"a": 6.048, "c": 3.235}, "sites": [["Ti", "2a", 0, 0, 0], ["Ti", "4h", 0.1791, 0.6791, 0.5], ["B", "4g", 0.3968, 0.8968, 0]], "relaxed_in": "r²SCAN", "before_relaxation": {"source": "a calculated one from the Open Quantum Materials Database", "space_group": "P4/mbm", "cell": {"a": 6.037, "c": 3.214}, "sites": [["Ti", "2a", 0, 0, 0], ["Ti", "4h", 0.1796, 0.6796, 0.5], ["B", "4g", 0.3964, 0.8964, 0]]}}, "repeats": [{"of": "relaxation and ground state", "report": ["VASP relaxed Ti₃B₂ again in r²SCAN, from our DFT code's structure but with its own starting spins, with VASP's own PAW files and energies of the elements. Our DFT code's values are in brackets.", "It has space group P4/mbm, with a = 6.048 Å (6.048 Å), c = 3.237 Å (3.235 Å), and no atom shifted by more than 0.001 Å within the cell.", "Formation energy: −0.643 eV per atom (−0.637).", "Volume: 11.84 Å³ per atom (11.83).", "Gap: 0.00 eV (0.00).", "Net moment: 0.00 μB per formula unit (0.00).", "Largest site moment: 0.88 μB (0.87).", "Magnetism: antiferromagnetic, with no net moment. Spins are opposed in all of the Ti1–Ti1 pairs at 3.24 Å and in none at 4.28 Å. The spins form alternating (001) layers, 3.2 Å apart. The moments within atomic spheres, whose radii are about 0.4 of each atom's shortest bond and so grow with it, are Ti1 ±0.88 μB.", "This is the lowest state found from 20 collinear starts. On the structure relaxed from parallel spins, rougher runs with fewer k-points give the states these energies in meV per magnetic atom, by the share of pairs that are opposed: this order (all of Ti1–Ti1 at 3.26 Å and none at 4.26 Å), −3.2; parallel (0.3 to 0.7 μB on Ti), 0; 1/4 of Ti1–Ti2 at 2.75 Å, half of Ti1–Ti1 at 3.26 Å and half at 4.26 Å, +56. With each relaxed and with the full k-points, this state lies 9.1 meV per magnetic atom below parallel spins. The list leaves out further states, from +78 up. The atoms that count as magnetic here are 1/3 of the Ti."], "run_times": {"this_calculation": ["The learned potential PET-OMat, finite-difference Hessian to precondition DFT's relaxation, 3 runs: from 9 s (10 atoms) to 11 s (20 atoms) on 4 vCPUs (AMD EPYC), summing to 31 s."]}}], "notes_on_the_results": {"notes": ["The formation energy is relative to ω-Ti (lower in r²SCAN than its usual form) and α-rhombohedral B."]}, "run_times": {"relaxation_and_ground_state": ["The learned potential PET-MAD, first guess at the structure, which DFT may not use (10 atoms): 13 s on 4 vCPUs (Intel Xeon).", "Our DFT code, r²SCAN single point, 6 runs (10 atoms): from 6 s (72 k-points, spin-polarised) to 50 s (720 k-points, spin-polarised) on 4 vCPUs, summing to 2.0 min.", "Our DFT code, r²SCAN single point, 12 runs (spin-polarised): from 10 s (10 atoms, 384 k-points, light settings) to 32 s (40 atoms, 128 k-points, light settings) on 16 vCPUs (AMD EPYC), summing to 3.0 min.", "Our DFT code, r²SCAN relaxation (10 atoms, 288 k-points, spin-polarised, 5 steps): 35 s on 4 vCPUs (Intel Xeon Platinum 8259CL).", "Our DFT code, r²SCAN relaxation (20 atoms, 144 k-points, spin-polarised, 7 steps): 36 s on 16 vCPUs (Intel Xeon).", "Our DFT code, r²SCAN single point, 6 runs (10 atoms, 384 k-points, spin-polarised, light settings): 34 to 70 s each on 4 vCPUs (AMD EPYC), summing to 5.4 min.", "Our DFT code, r²SCAN single point (10 atoms, 384 k-points, spin-polarised, light settings): 95 s on 16 vCPUs (AMD EPYC).", "Our DFT code, r²SCAN relaxation (20 atoms, 144 k-points, spin-polarised, 7 steps): 54 s on 16 vCPUs (AMD EPYC).", "Our DFT code, r²SCAN single point with band energies (20 atoms, 360 k-points, bands at 100 k-points, spin-polarised): 25 s on 16 vCPUs (AMD EPYC).", "Together these used 2.3 vCPU-hours."]}}